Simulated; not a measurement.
{"formula": "PtTe", "space_group": "R-3m", "property": "relaxed structure and ground state", "method": {"name": "BEEF-vdW", "program": "VASP 6.6.1", "in_general": "The crystal is relaxed with density functional theory in VASP, a plane-wave PAW code, using BEEF-vdW, a nonlocal van der Waals functional that was trained on molecules, solids and surfaces, with spin. DFT starts from a learned potential's guess (PET-MAD or PET-OMat) where that lies near the starting structure, and from the starting structure too where the guess goes far. A few collinear magnetic orders are tried wherever a moment survives, and the relaxation keeps the starting symmetry unless such an order lowers it. All this is at 0 K, for perfectly ordered crystals, without zero-point energy, spin–orbit coupling or a Hubbard U. VASP gives the energies, forces and stresses, and our own optimiser moves the atoms and the cell, with the stress corrected for the finite cutoff."}, "values": {"volume_Å3_per_atom": 24.64, "density_g_per_cm3": 10.87, "formation_energy_eV_per_atom": -0.309, "band_gap_eV": 0.0, "magnetic_order": "none"}, "structure": {"cell": {"a": 4.044, "c": 20.872}, "sites": [["Pt", "6c", 0, 0, 0.1306], ["Te", "6c", 0, 0, 0.4047]], "relaxed_in": "BEEF-vdW", "starting_structure": "a measured one from the Crystallography Open Database", "before_relaxation": {"space_group": "R-3m", "cell": {"a": 3.963, "c": 19.98}, "sites": [["Pt", "6c", 0, 0, 0.13], ["Te", "6c", 0, 0, 0.402]]}}, "measured": ["Measured at an unlisted temperature: a = 3.963 Å and c = 19.980 Å (Zeitschrift für Kristallographie 193, 217, 1990; COD 8104022). The relaxed volume is 8.8% larger. In the measured cell, the relaxed fractional coordinates put every atom within 0.06 Å of its measured place."], "notes_on_the_results": {"notes": ["Relaxed PtTe: space group R-3m, 4 atoms in the primitive cell, 24.64 Å³ per atom, 10.87 g/cm³", "Neighbours: Pt has 3 Te at 2.64 Å and 3 Pt at 2.78 Å. Te has 3 Pt at 2.64 Å.", "The strongest bonds, judged by their lengths, form layers, and the shortest contact between those is Te–Te at 3.78 Å.", "Formation energy: −0.309 eV per atom, from fcc Pt (space group Fm-3m, ferromagnetic in BEEF-vdW, unlike the real metal) and trigonal Te (space group P3_121).", "Magnetism: no moments. No lower state came from starting with parallel spins.", "Band gap (BEEF-vdW): none, so it is a metal. The density of states at the Fermi level, averaged over about 0.1 eV, is 0.51 per eV per atom."]}, "run_times": {"this_calculation": ["VASP, BEEF-vdW single point, 3 runs (4 atoms, light settings): from 16 s (49 k-points, spin-polarised) to 40 s (256 k-points, spin-polarised) on 16 vCPUs, summing to 87 s.", "The learned potential PET-OMat, finite-difference Hessian to precondition DFT's relaxation, 2 runs (4 atoms): 15 to 16 s each on 4 vCPUs (AMD EPYC).", "VASP, BEEF-vdW relaxation, 2 runs (4 atoms, 4 steps): 91 s (242 k-points) and 5.8 min (1,323 k-points) on 16 vCPUs.", "VASP, BEEF-vdW single point with band energies (4 atoms, 500 k-points, bands at 150 k-points): 70 s on 16 vCPUs (AMD EPYC).", "Together these used 2.7 vCPU-hours."]}}